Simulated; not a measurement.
{"formula": "MgNiPdAl", "space_group": "F-43m", "property": "Bader charges", "method": {"name": "r²SCAN, with Bader's analysis of the density", "program": "our DFT code", "known_error": "In our tests on over 100 crystals, our DFT code's and VASP's mean charges of an element differed by 0.01 e in the median, and by about 0.3 e at most, in perchlorates, where our DFT code's match a calculation with all the electrons."}, "notes": ["A Bader charge is not an oxidation state: in a salt it's usually smaller, and in an alloy it also counts how the atoms share the space.", "Our own script averages the atoms' charges, and gives any maximum of the density on a bond between two like atoms of a non-metal or metalloid to those atoms.", "Electrons between the atoms, as in an electride, count as an atom's unless the density has a maximum there."], "values": {"mean_charges_e": {"Mg": 1.6, "Ni": -1.13, "Pd": -1.97, "Al": 1.5}, "mean_basin_volumes_Å3": {"Mg": 5.0, "Ni": 17.9, "Pd": 23.9, "Al": 8.3}}, "structure": {"cell": {"a": 6.037}, "sites": [["Mg", "4a", 0, 0, 0], ["Ni", "4c", 0.25, 0.25, 0.25], ["Pd", "4d", 0.75, 0.75, 0.75], ["Al", "4b", 0.5, 0.5, 0.5]], "relaxed_in": "r²SCAN", "starting_structure": "a calculated one from the Open Quantum Materials Database"}, "ground_state": {"method": "r²SCAN", "program": "our DFT code", "energy_above_hull_meV_per_atom": 111, "magnetic_order": "none"}, "run_times": {"this_property": ["Our DFT code, r²SCAN single point with Bader charges (4 atoms, 16×16×16 k-mesh): 14 s on 4 vCPUs (AMD EPYC)."]}}